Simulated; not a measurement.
{"formula": "Cm5Nb2O12", "space_group": "C2/m", "property": "band gap", "method": {"name": "HSE06, without phonons or spin–orbit coupling", "program": "dft", "known_error": "We have no test on such magnets, and in our tests on four magnetic dioxides of actinides HSE06 missed the measured gap by 0.3 eV on average."}, "notes": ["Whether the gap is direct is judged in the zone of the magnetic cell, which is twice as large as the crystal's primitive cell and folds its bands.", "The remaining notes are on the crystal's structure and ground state.", "Nearly all the compounds of Cm from which the hull is built are copies of like elements' compounds, so a missing competing phase is likelier than usual.", "r²SCAN can choose the wrong magnetic order, or give one to a crystal that really has none."], "caution": "The crystal's structure or ground state is in some doubt; see the notes after the results.", "values": {"band_gap_eV": 1.59, "gap_type": "indirect", "least_direct_gap_eV": 1.81, "band_gap_with_spin_orbit_eV": null}, "structure": {"cell": {"a": 12.667, "b": 6.014, "c": 7.61, "beta": 107.48}, "sites": [["Cm", "2a", 0, 0, 0], ["Cm", "4i", 0.3042, 0, 0.139], ["Cm", "4i", 0.3082, 0, 0.6713], ["Nb", "4h", 0, 0.2348, 0.5], ["O", "4i", -0.0003, 0, 0.3093], ["O", "4i", 0.499, 0, 0.6801], ["O", "8j", 0.1549, 0.2509, 0.0762], ["O", "8j", 0.1614, 0.2622, 0.5812]], "relaxed_in": "r²SCAN", "starting_structure": "a guess, made by putting other elements into another crystal's structure, with its cell estimated from like compounds, by learned potentials and a fit to DFT's volumes"}, "ground_state": {"method": "r²SCAN", "program": "dft", "energy_above_hull_meV_per_atom": 1, "band_gap_eV": 0.77, "band_gap_with_spin_orbit_eV": 0.76, "magnetic_order": "antiferromagnetic", "kind_of_order_is_decided_in_this_method": false}, "notes_on_the_results": {"notes": ["HSE06 with spin–orbit coupling isn't set up here for magnets. The change that the coupling makes in r²SCAN would leave a gap of 1.58 eV, but what it does to this partly filled shell there needn't hold in HSE06.", "The remaining notes are on the crystal's structure and ground state.", "The magnetic order is undecided, since the lowest states are too close to rank with confidence.", "The gap depends on the order: in r²SCAN and on the same k-points, another state, with a net moment of 6.0 μB per formula unit, has a gap that is 0.19 eV narrower."]}, "run_times": {"this_property": ["HSE06 single point with band energies (38 atoms, 18 k-points, bands at 6 k-points, spin-polarised): 21 min on 32 vCPUs (Intel Xeon)."]}}